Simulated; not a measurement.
{"formula": "LaYO3", "space_group": "Pnma", "property": "shifts of the vibrations at Γ with pressure", "method": {"name": "harmonic modes at Γ, from force constants by perturbation theory in r²SCAN, in cells with 2% less and more volume, with the shape and atoms relaxed", "program": "The DFT code, with our own scripts for the modes and their slopes", "known_error": "In our tests on 14 insulators without moments, half of 62 measured slopes, all under 10 cm⁻¹ per GPa, were met within 0.4, and nine in ten within 1.1."}, "notes": ["A Grüneisen parameter is −d ln ν/d ln V, and a slope is that times the frequency over the bulk modulus, both at zero pressure and 0 K.", "In our tests, two codes' Grüneisen parameters differed by up to 0.15 for lines above 170 cm⁻¹, and mostly by up to 0.4 for those from 90 to 150, and none under 90 was compared. For a line near 90 cm⁻¹ that pressure softens fast, they were −5.9 and −4.4.", "Polar modes are taken at their transverse frequencies.", "Wavevectors q are in the reciprocal axes of the conventional cell.", "The remaining notes are on the crystal's structure and ground state.", "The gap in r²SCAN is typically 20 to 30% too narrow, by our tests."], "caution": "Some of these results are doubtful; see the notes after them.", "structure": {"cell": {"a": 6.089, "b": 8.526, "c": 5.884}, "sites": [["La", "4c", 0.049, 0.25, 0.4843], ["Y", "4a", 0, 0, 0], ["O", "4c", 0.4405, 0.25, 0.6296], ["O", "8d", 0.1937, 0.569, 0.692]], "relaxed_in": "r²SCAN", "starting_structure": "a calculated one from the Materials Project"}, "values": {"highest_mode_slope_cm-1_per_GPa": 5.0, "highest_mode_gruneisen_parameter": 1.16, "least_gruneisen_parameter_of_modes_from_50_cm-1": -1.0, "modes": [{"frequency_cm-1": 64, "symmetry": "B2u", "allowed_in": "infrared", "gruneisen_parameter": 4.2, "slope_cm-1_per_GPa": 1.9, "kinetic_energy_and_motion": "O 70%, La 16%; stretches La–O"}, {"frequency_cm-1": 76, "symmetry": "B3u", "allowed_in": "infrared", "gruneisen_parameter": 2.1, "slope_cm-1_per_GPa": 1.1, "kinetic_energy_and_motion": "La 64%, Y 23%"}, {"frequency_cm-1": 77, "symmetry": "Au", "allowed_in": "neither Raman nor infrared", "gruneisen_parameter": -1.0, "slope_cm-1_per_GPa": -0.5, "kinetic_energy_and_motion": "O 44%, La 35%, Y 21%"}, {"frequency_cm-1": 87, "symmetry": "B3g", "allowed_in": "Raman", "gruneisen_parameter": 3.8, "slope_cm-1_per_GPa": 2.3, "kinetic_energy_and_motion": "La 79%, O 21%"}, {"frequency_cm-1": 90, "symmetry": "B1u", "allowed_in": "infrared", "gruneisen_parameter": 2.4, "slope_cm-1_per_GPa": 1.5, "kinetic_energy_and_motion": "La 71%, Y 20%"}, {"frequency_cm-1": 98, "symmetry": "Ag", "allowed_in": "Raman", "gruneisen_parameter": 2.8, "slope_cm-1_per_GPa": 1.9, "kinetic_energy_and_motion": "La 77%, O 23%; stretches La–O"}, {"frequency_cm-1": 99, "symmetry": "B1g", "allowed_in": "Raman", "gruneisen_parameter": 1.0, "slope_cm-1_per_GPa": 0.7, "kinetic_energy_and_motion": "La 50%, O 50%"}, {"frequency_cm-1": 111, "symmetry": "Ag", "allowed_in": "Raman", "gruneisen_parameter": 1.5, "slope_cm-1_per_GPa": 1.2, "kinetic_energy_and_motion": "La 78%, O 22%"}, {"frequency_cm-1": 111, "symmetry": "B2g", "allowed_in": "Raman", "gruneisen_parameter": 1.3, "slope_cm-1_per_GPa": 1.0, "kinetic_energy_and_motion": "La 98%"}, {"frequency_cm-1": 117, "symmetry": "Au", "allowed_in": "neither Raman nor infrared", "gruneisen_parameter": 1.6, "slope_cm-1_per_GPa": 1.4, "kinetic_energy_and_motion": "La 61%, O 24%"}, {"frequency_cm-1": 132, "symmetry": "B1u", "allowed_in": "infrared", "gruneisen_parameter": 1.4, "slope_cm-1_per_GPa": 1.3, "kinetic_energy_and_motion": "O 46%, La 33%, Y 20%; stretches La–O"}, {"frequency_cm-1": 141, "symmetry": "B2u", "allowed_in": "infrared", "gruneisen_parameter": 0.3, "slope_cm-1_per_GPa": 0.3, "kinetic_energy_and_motion": "Y 78%"}, {"frequency_cm-1": 146, "symmetry": "B2g", "allowed_in": "Raman", "gruneisen_parameter": 2.0, "slope_cm-1_per_GPa": 2.0, "kinetic_energy_and_motion": "La 96%"}, {"frequency_cm-1": 148, "symmetry": "Au", "allowed_in": "neither Raman nor infrared", "gruneisen_parameter": 0.3, "slope_cm-1_per_GPa": 0.3, "kinetic_energy_and_motion": "Y 86%"}, {"frequency_cm-1": 149, "symmetry": "B3u", "allowed_in": "infrared", "gruneisen_parameter": 2.4, "slope_cm-1_per_GPa": 2.5, "kinetic_energy_and_motion": "O 36%, La 36%, Y 28%; stretches La–O"}, {"frequency_cm-1": 166, "symmetry": "B1g", "allowed_in": "Raman", "gruneisen_parameter": 1.0, "slope_cm-1_per_GPa": 1.2, "kinetic_energy_and_motion": "O 61%, La 39%; stretches La–O"}, {"frequency_cm-1": 177, "symmetry": "B3u", "allowed_in": "infrared", "gruneisen_parameter": 1.58, "slope_cm-1_per_GPa": 1.9, "kinetic_energy_and_motion": "Y 60%, O 24%, La 16%"}, {"frequency_cm-1": 177, "symmetry": "Au", "allowed_in": "neither Raman nor infrared", "gruneisen_parameter": -0.06, "slope_cm-1_per_GPa": -0.1, "kinetic_energy_and_motion": "Y 63%, O 36%"}, {"frequency_cm-1": 201, "symmetry": "B2u", "allowed_in": "infrared", "gruneisen_parameter": 1.04, "slope_cm-1_per_GPa": 1.5, "kinetic_energy_and_motion": "Y 73%, O 20%"}, {"frequency_cm-1": 204, "symmetry": "B1u", "allowed_in": "infrared", "gruneisen_parameter": 2.14, "slope_cm-1_per_GPa": 3.1, "kinetic_energy_and_motion": "Y 89%"}, {"frequency_cm-1": 206, "symmetry": "Ag", "allowed_in": "Raman", "gruneisen_parameter": 1.09, "slope_cm-1_per_GPa": 1.6, "kinetic_energy_and_motion": "O 57%, La 43%; stretches La–O"}, {"frequency_cm-1": 222, "symmetry": "B3u", "allowed_in": "infrared", "gruneisen_parameter": 0.73, "slope_cm-1_per_GPa": 1.1, "kinetic_energy_and_motion": "O 77%, Y 17%; stretches La–O"}, {"frequency_cm-1": 222, "symmetry": "B1u", "allowed_in": "infrared", "gruneisen_parameter": 0.23, "slope_cm-1_per_GPa": 0.4, "kinetic_energy_and_motion": "Y 48%, O 39%"}, {"frequency_cm-1": 235, "symmetry": "Au", "allowed_in": "neither Raman nor infrared", "gruneisen_parameter": 0.91, "slope_cm-1_per_GPa": 1.5, "kinetic_energy_and_motion": "Y 94%"}, {"frequency_cm-1": 243, "symmetry": "B3u", "allowed_in": "infrared", "gruneisen_parameter": 1.59, "slope_cm-1_per_GPa": 2.7, "kinetic_energy_and_motion": "Y 59%, O 40%"}, {"frequency_cm-1": 244, "symmetry": "B2g", "allowed_in": "Raman", "gruneisen_parameter": 0.76, "slope_cm-1_per_GPa": 1.3, "kinetic_energy_and_motion": "O 97%; stretches La–O"}, {"frequency_cm-1": 247, "symmetry": "B3g", "allowed_in": "Raman", "gruneisen_parameter": 0.23, "slope_cm-1_per_GPa": 0.4, "kinetic_energy_and_motion": "O 79%, La 21%"}, {"frequency_cm-1": 251, "symmetry": "B2u", "allowed_in": "infrared", "gruneisen_parameter": 0.73, "slope_cm-1_per_GPa": 1.3, "kinetic_energy_and_motion": "Y 85%"}, {"frequency_cm-1": 254, "symmetry": "Ag", "allowed_in": "Raman", "gruneisen_parameter": 1.49, "slope_cm-1_per_GPa": 2.6, "kinetic_energy_and_motion": "O 99%; stretches La–O"}, {"frequency_cm-1": 254, "symmetry": "B1u", "allowed_in": "infrared", "gruneisen_parameter": 1.38, "slope_cm-1_per_GPa": 2.5, "kinetic_energy_and_motion": "Y 47%, O 35%, La 18%"}, {"frequency_cm-1": 277, "symmetry": "B3u", "allowed_in": "infrared", "gruneisen_parameter": 1.43, "slope_cm-1_per_GPa": 2.8, "kinetic_energy_and_motion": "Y 46%, O 29%, La 24%; stretches La–O"}, {"frequency_cm-1": 302, "symmetry": "Au", "allowed_in": "neither Raman nor infrared", "gruneisen_parameter": 1.98, "slope_cm-1_per_GPa": 4.2, "kinetic_energy_and_motion": "O 87%; stretches La–O and Y–O"}, {"frequency_cm-1": 304, "symmetry": "B2u", "allowed_in": "infrared", "gruneisen_parameter": 2.28, "slope_cm-1_per_GPa": 4.9, "kinetic_energy_and_motion": "O 87%; stretches La–O and Y–O"}, {"frequency_cm-1": 307, "symmetry": "B1u", "allowed_in": "infrared", "gruneisen_parameter": 0.83, "slope_cm-1_per_GPa": 1.8, "kinetic_energy_and_motion": "O 72%, Y 23%"}, {"frequency_cm-1": 308, "symmetry": "B2g", "allowed_in": "Raman", "gruneisen_parameter": 1.2, "slope_cm-1_per_GPa": 2.6, "kinetic_energy_and_motion": "O 99%"}, {"frequency_cm-1": 329, "symmetry": "B1u", "allowed_in": "infrared", "gruneisen_parameter": 1.3, "slope_cm-1_per_GPa": 3.0, "kinetic_energy_and_motion": "O 81%, Y 16%; stretches La–O"}, {"frequency_cm-1": 340, "symmetry": "B1g", "allowed_in": "Raman", "gruneisen_parameter": 2.04, "slope_cm-1_per_GPa": 4.8, "kinetic_energy_and_motion": "O 93%; stretches La–O and Y–O"}, {"frequency_cm-1": 343, "symmetry": "B3u", "allowed_in": "infrared", "gruneisen_parameter": 1.15, "slope_cm-1_per_GPa": 2.8, "kinetic_energy_and_motion": "O 80%, Y 18%; stretches La–O"}, {"frequency_cm-1": 362, "symmetry": "Ag", "allowed_in": "Raman", "gruneisen_parameter": 1.41, "slope_cm-1_per_GPa": 3.6, "kinetic_energy_and_motion": "O 100%; stretches La–O"}, {"frequency_cm-1": 376, "symmetry": "B2g", "allowed_in": "Raman", "gruneisen_parameter": 1.1, "slope_cm-1_per_GPa": 2.9, "kinetic_energy_and_motion": "O 99%; stretches La–O"}, {"frequency_cm-1": 377, "symmetry": "B3g", "allowed_in": "Raman", "gruneisen_parameter": 1.3, "slope_cm-1_per_GPa": 3.4, "kinetic_energy_and_motion": "O 100%; stretches La–O"}, {"frequency_cm-1": 383, "symmetry": "Au", "allowed_in": "neither Raman nor infrared", "gruneisen_parameter": 3.11, "slope_cm-1_per_GPa": 8.3, "kinetic_energy_and_motion": "O 94%; stretches Y–O"}, {"frequency_cm-1": 406, "symmetry": "Ag", "allowed_in": "Raman", "gruneisen_parameter": 0.94, "slope_cm-1_per_GPa": 2.7, "kinetic_energy_and_motion": "O 100%; stretches La–O"}, {"frequency_cm-1": 408, "symmetry": "B2u", "allowed_in": "infrared", "gruneisen_parameter": 2.44, "slope_cm-1_per_GPa": 7.0, "kinetic_energy_and_motion": "O 98%; stretches Y–O"}, {"frequency_cm-1": 425, "symmetry": "B2u", "allowed_in": "infrared", "gruneisen_parameter": 2.04, "slope_cm-1_per_GPa": 6.1, "kinetic_energy_and_motion": "O 93%; stretches Y–O"}, {"frequency_cm-1": 434, "symmetry": "B3u", "allowed_in": "infrared", "gruneisen_parameter": 1.87, "slope_cm-1_per_GPa": 5.7, "kinetic_energy_and_motion": "O 95%; stretches Y–O"}, {"frequency_cm-1": 434, "symmetry": "B3g", "allowed_in": "Raman", "gruneisen_parameter": 2.56, "slope_cm-1_per_GPa": 7.8, "kinetic_energy_and_motion": "O 100%; stretches Y–O"}, {"frequency_cm-1": 437, "symmetry": "B1u", "allowed_in": "infrared", "gruneisen_parameter": 1.37, "slope_cm-1_per_GPa": 4.2, "kinetic_energy_and_motion": "O 97%; stretches Y–O"}, {"frequency_cm-1": 445, "symmetry": "Au", "allowed_in": "neither Raman nor infrared", "gruneisen_parameter": 1.73, "slope_cm-1_per_GPa": 5.4, "kinetic_energy_and_motion": "O 96%; stretches Y–O"}, {"frequency_cm-1": 467, "symmetry": "B1g", "allowed_in": "Raman", "gruneisen_parameter": 1.8, "slope_cm-1_per_GPa": 5.9, "kinetic_energy_and_motion": "O 100%; stretches Y–O"}, {"frequency_cm-1": 474, "symmetry": "Ag", "allowed_in": "Raman", "gruneisen_parameter": 1.74, "slope_cm-1_per_GPa": 5.8, "kinetic_energy_and_motion": "O 100%; stretches Y–O"}, {"frequency_cm-1": 484, "symmetry": "B1u", "allowed_in": "infrared", "gruneisen_parameter": 1.21, "slope_cm-1_per_GPa": 4.1, "kinetic_energy_and_motion": "O 97%; stretches La–O and Y–O"}, {"frequency_cm-1": 486, "symmetry": "B3u", "allowed_in": "infrared", "gruneisen_parameter": 0.87, "slope_cm-1_per_GPa": 3.0, "kinetic_energy_and_motion": "O 87%; stretches La–O"}, {"frequency_cm-1": 492, "symmetry": "B2g", "allowed_in": "Raman", "gruneisen_parameter": 0.95, "slope_cm-1_per_GPa": 3.3, "kinetic_energy_and_motion": "O 100%; stretches La–O"}, {"frequency_cm-1": 550, "symmetry": "B1g", "allowed_in": "Raman", "gruneisen_parameter": 1.65, "slope_cm-1_per_GPa": 6.4, "kinetic_energy_and_motion": "O 96%; stretches Y–O"}, {"frequency_cm-1": 607, "symmetry": "B3g", "allowed_in": "Raman", "gruneisen_parameter": 1.32, "slope_cm-1_per_GPa": 5.6, "kinetic_energy_and_motion": "O 100%; stretches Y–O"}, {"frequency_cm-1": 608, "symmetry": "B2g", "allowed_in": "Raman", "gruneisen_parameter": 1.16, "slope_cm-1_per_GPa": 5.0, "kinetic_energy_and_motion": "O 100%; stretches Y–O"}], "bulk_modulus_GPa": 143, "percent_change_of_axes_for_1_percent_of_volume": {"a": 0.25, "b": 0.47, "c": 0.28}}, "ground_state": {"method": "r²SCAN", "program": "dft", "energy_above_hull_meV_per_atom": 16, "magnetic_order": "none"}, "notes_on_the_results": {"notes": ["Its harmonic spectrum, by frozen waves, has a mode of 15i cm⁻¹ at q = (1/2, 0, 1/2), so the crystal may distort at 0 K, and all of this is for the undistorted structure."]}, "run_times": {"this_property": ["r²SCAN relaxation in a fixed cell, 8 runs (20 atoms, 144 k-points): from 14 s (1 step) to 22 s (3 steps) on 16 vCPUs (AMD EPYC), summing to 2.4 min.", "r²SCAN DFPT Γ-point phonons with their ground state, 3 runs (20 atoms, 36 k-points): 27 to 42 s each on 16 vCPUs (AMD EPYC), summing to 1.8 min.", "Together these used 66 vCPU-minutes."]}}